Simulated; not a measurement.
{"formula": "LiNi2AtO6", "space_group": "R3", "property": "refractive index and optical absorption", "method": {"name": "r²SCAN+U by independent particles, moved to HSE06's gap, without excitons, local fields, phonons or spin–orbit coupling", "program": "dft", "known_error": "We have no test on magnets, and in our tests on 54 other crystals with direct gaps over 1.2 eV, it missed the refractive index measured below the gap by 3% on average."}, "notes": ["The onsets share the error of HSE06's gap. In our tests on 44 magnetic insulators of 3d metals, HSE06 missed the measured gap, mostly an edge of absorption, by 0.7 eV on average, and was usually too wide.", "The remaining notes are on the crystal's structure and ground state.", "Nearly all the compounds of At from which the hull is built are copies of like elements' compounds, so a missing competing phase is likelier than usual.", "Spin–orbit coupling, left out unless a result names it, is strong in At. In our r²SCAN tests it raised four astatides' formation energies by 0.2 eV per At atom, lowered KAtF₄'s by as much, and narrowed the astatides' gaps by up to 0.9 eV.", "In our tests on oxides of divalent Mn or Ni, the gap in r²SCAN with a U was mostly too narrow, by up to 1.8 eV.", "r²SCAN+U can choose the wrong magnetic order, or give one to a crystal that really has none."], "caution": "Some of these results are doubtful; see the notes after them.", "structure": {"cell": {"a": 5.193, "c": 14.14}, "sites": [["Li", "3a", 0, 0, 0], ["Ni", "3a", 0, 0, 0.213], ["Ni", "3a", 0, 0, 0.7213], ["At", "3a", 0, 0, 0.523], ["O", "9b", 0.0051, 0.3171, 0.1213], ["O", "9b", 0.0445, 0.6822, 0.2827]], "relaxed_in": "r²SCAN+U (U = 2.4 eV on Ni)", "starting_structure": "a guess, made by putting other elements into another crystal's structure, with its cell estimated from like compounds, by learned potentials and a fit to DFT's volumes"}, "values": {"refractive_index_at_long_wavelengths": 2.32, "electronic_permittivity": 5.38, "refractive_index_at_589_nm": 2.72, "refractive_index_at_589_nm_by_polarisation": {"across c": 2.75, "along c": 2.67}, "birefringence_at_long_wavelengths": 0.063, "birefringence_at_589_nm": 0.078, "abbe_number": null, "onset_of_direct_absorption_at_1_per_μm_eV": 1.91, "onset_above_band_gap_eV": 0.24, "onset_of_direct_absorption_at_10_per_μm_eV": 2.33, "direct_absorption_at_589_nm_per_μm": 2.7, "efficiency_of_an_ideal_solar_cell_0.5_μm_thick_by_direct_absorption_percent": 22.4}, "ground_state": {"method": "r²SCAN+U", "program": "dft", "energy_above_hull_meV_per_atom": 83, "magnetic_order": "ferrimagnetic"}, "notes_on_the_results": {"notes": ["Every transition is moved up by 0.92 eV, which makes the least direct gap 1.74 eV, as in HSE06. The band gap in HSE06 is 1.67 eV, and without phonons nothing is absorbed between the two.", "The transition across r²SCAN+U's least direct gap, at Γ, is weak: its Kane energy 2|p|²/m is 0.14 eV, as a mean over polarisations (0.21 across c and 0.00 along c). That is summed over the 2 transitions within about 0.03 eV of the lowest. The first transition at that point whose mean Kane energy is 1 eV or more lies 1.05 eV higher.", "Some polarisation reaches 1 per μm at 1.86 eV, and at 1.99 eV all of them do, a spread of 0.13 eV. By axis, it is first reached at 1.86 eV across c and 1.99 eV along c.", "Up to 9 eV, the mean ε₂, smoothed by 0.1 eV, has peaks of 3.6 at 2.7 eV, 3.1 at 5.1 eV and 7.5 at 8.7 eV.", "Light of 589 nm lies above the direct gap, so the index there is the real part of a complex one, which we haven't tested and which can change fast with the wavelength. The mean index doesn't rise from 656 nm to 486, where it is 2.61 and 2.56, so it has no Abbe number.", "Sunlight (AM1.5G) offers 23.4 mA/cm² above the band gap of 1.67 eV, of which a film 500 nm thick on a mirror, with no reflection at its front, absorbs 17.9 by direct transitions. With only the radiative loss of a perfect absorber with that gap, a film's efficiency would be 22.4%. That is as uncertain as the absorption near the edge.", "The shift exceeds the gap that it corrects, so the strength of the absorption near the edge is uncertain. Where that absorption is strong, the index is uncertain too, even at long wavelengths. In a magnet one shift for all transitions is crude, and those within an ion's own shell, which colour many such crystals, are missing. If p, d or f levels of At form a band edge, spin–orbit coupling mixes them, which can brighten a weak or forbidden transition, though not one that parity forbids, and can shrink the spread between polarisations.", "The remaining notes are on the crystal's structure and ground state.", "Its opposed Ni moments are equal, as in an antiferromagnet, and it counts as ferrimagnetic only because no symmetry relates their sites."]}, "run_times": {"this_property": ["HSE06 single point with band energies (10 atoms, 4×4×4 k-mesh, bands at 2 k-points, spin-polarised): 79 s on 16 vCPUs (Intel Xeon).", "r²SCAN+U single point with independent-particle optics, 2 runs (10 atoms, 7×7×7 k-mesh, spin-polarised): 1.8 min (1 k-point for the optics, 23 empty bands) and 17 min (37 empty bands, k·p interpolation between the k-points) on 4 vCPUs.", "Together these used 96 vCPU-minutes."]}}